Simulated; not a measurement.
{"formula": "C18H32N4O4", "space_group": "P-1", "property": "refractive index and optical absorption", "method": {"name": "r²SCAN+rVV10 by independent particles, moved to HSE06's gap, without excitons, local fields, phonons or spin–orbit coupling", "program": "dft", "known_error": "In our tests on three crystals of molecules or rare-gas atoms the refractive index was 6 to 9% too high, partly because their relaxed cells are denser than the measured ones."}, "notes": ["Local fields, which are strong in a molecule or a molecular ion, would lower the index most along its bonds, and can halve the birefringence, though they hardly changed a carbonate's.", "The onsets rest on HSE06's gap, which is too narrow in such crystals, and leave out excitons, which lower a real edge and so take back much of that error, or reverse it. In our two tests, that gap lay 0.3 and 0.4 eV above the measured edge of absorption.", "Coordinates of k are in the reciprocal axes of the conventional cell.", "The remaining notes are on the crystal's structure and ground state.", "In a crystal of molecules, the gap in r²SCAN+rVV10 was typically 35 to 45% narrower than by G₀W₀ in our tests."], "structure": {"cell": {"a": 5.858, "b": 7.195, "c": 12.085, "alpha": 72.76, "beta": 87.37, "gamma": 87.02}, "sites": [["C", "2i", -0.0096, 0.3439, 0.3256], ["C", "2i", 0.02, 0.7877, 0.0249], ["C", "2i", 0.1569, 0.9205, 0.9249], ["C", "2i", 0.2052, 0.1084, 0.9515], ["C", "2i", 0.2377, 0.301, 0.3643], ["C", "2i", 0.2606, 0.3278, 0.4837], ["C", "2i", 0.3434, 0.2448, 0.8553], ["C", "2i", 0.3164, 0.0938, 0.3667], ["C", "2i", 0.4269, 0.4606, 0.1736], ["H", "2i", 0.0252, 0.6683, 0.7615], ["H", "2i", 0.0142, 0.3467, -0.0054], ["H", "2i", 0.0599, 0.9554, 0.8455], ["H", "2i", 0.0677, 0.5097, 0.6737], ["H", "2i", 0.1221, 0.7604, 0.6156], ["H", "2i", 0.1185, 0.7478, 0.1041], ["H", "2i", 0.1507, 0.2298, 0.5479], ["H", "2i", 0.2117, 0.4771, 0.4825], ["H", "2i", 0.2164, 0.99, 0.4334], ["H", "2i", 0.3039, 0.0745, 0.0307], ["H", "2i", 0.3166, 0.8467, 0.9079], ["H", "2i", 0.2943, 0.0679, 0.2837], ["H", "2i", 0.4049, 0.3865, 0.9749], ["H", "2i", 0.436, 0.2956, 0.5127], ["H", "2i", 0.4592, 0.5475, 0.3138], ["H", "2i", 0.5033, 0.9335, 0.6124], ["O", "2i", 0.3698, 0.2284, 0.7573], ["O", "2i", 0.3467, 0.3546, 0.122], ["N", "2i", 0.3882, 0.4442, 0.2857], ["N", "2i", 0.4324, 0.3911, 0.8892]], "relaxed_in": "r²SCAN+rVV10", "starting_structure": "a measured one from the Crystallography Open Database"}, "values": {"refractive_index_at_long_wavelengths": 1.58, "electronic_permittivity": 2.51, "refractive_index_at_589_nm": 1.6, "refractive_index_at_589_nm_by_polarisation": {"at 40° from a": 1.51, "at 54° from a": 1.62, "at 31° from c": 1.66}, "birefringence_at_long_wavelengths": 0.137, "birefringence_at_589_nm": 0.146, "abbe_number": 56, "onset_of_direct_absorption_at_1_per_μm_eV": 6.13, "onset_above_band_gap_eV": 0.15, "onset_of_direct_absorption_at_10_per_μm_eV": 6.28, "direct_absorption_at_589_nm_per_μm": 0, "efficiency_of_an_ideal_solar_cell_0.5_μm_thick_by_direct_absorption_percent": 0.0}, "ground_state": {"method": "r²SCAN+rVV10", "program": "dft", "energy_above_hull_meV_per_atom": 81, "magnetic_order": "none"}, "notes_on_the_results": {"notes": ["Every transition is moved up by 1.20 eV, which makes the least direct gap 6.07 eV, as in HSE06. The band gap in HSE06 is 5.98 eV, and without phonons nothing is absorbed between the two.", "The transition across r²SCAN+rVV10's least direct gap, at the zone-boundary point k = (0.5, 0.5, 0.5), is forbidden or nearly so: its Kane energy 2|p|²/m is under 0.01 eV. The first transition at that point whose mean Kane energy is 1 eV or more lies 0.78 eV higher.", "Some polarisation reaches 1 per μm at 6.10 eV, and at 6.21 eV all of them do, a spread of 0.12 eV. The first polarisation lies at 18° from c and the last at 17° from b, 61° apart.", "Up to 13 eV, the mean ε₂, smoothed by 0.1 eV, has peaks of 0.70 at 6.4 eV, 2.2 at 7.0 eV, 1.3 at 8.6 eV and 1.1 at 9.1 eV.", "The remaining notes are on the crystal's structure and ground state.", "Its volume ends 9% smaller than in the measured structure from which it began. The calculation leaves out thermal and zero-point expansion."]}, "run_times": {"this_property": ["HSE06 single point with band energies (58 atoms, 18 k-points, bands at 9 k-points): 31 s on 16 vCPUs (AMD EPYC).", "r²SCAN+rVV10 single point with independent-particle optics (58 atoms, 36 k-points, 18-point k-mesh for the optics, 201 bands, k·p interpolation between the k-points): 25 s on 16 vCPUs (AMD EPYC).", "r²SCAN+rVV10 single point with independent-particle optics (58 atoms, 36 k-points, 1 k-point for the optics, 89 empty bands): 22 s on 16 vCPUs (AMD EPYC).", "Together these used 21 vCPU-minutes."]}}